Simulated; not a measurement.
{"film": "amorphous In–Ga–Zn oxide (In:Ga:Zn = 2:1:3)", "defect": "an oxygen vacancy", "method": "Plane-wave PAW DFT in VASP 6.6.1, with the potentials In_d, Ga_d_GW, Zn, O and H, at 450 eV, in a periodic amorphous cell of about 72 metal atoms, made self-consistent at the one k-point (¼, ¼, ¼). Each run begins with a rough one in PBEsol, which in a charged cell gives a BRMIX warning, as it starts from neutral atoms. Every run is a single point at a structure that r²SCAN relaxed in our DFT code, in a cell that a learned potential had quenched. A defect's structure is a minimum from a search about one site. It needn't be the lowest there, nor its charge the stable one. The cell has one defect for about 100 O, and a uniform background cancels any charge. Its O are matched to the perfect film's by the least movement, which also names any vacant site, and a distance from the defect is from the nearest of that site and its H. r²SCAN and LAK are meta-GGAs, and HSE06 is a screened hybrid. A quadrupole coupling, as NMR sees it, is C_Q = eQV_zz/h, where V_zz is the largest principal value in size of the electric field gradient at the nucleus, with the atoms at rest and no spin. η is that tensor's asymmetry, from 0 to 1, and near 1 the sign of C_Q means little. Q is 2.85783 for ²H, −25.58 for ¹⁷O, 772 for ¹¹⁵In, 107 for ⁷¹Ga and 122 for ⁶⁷Zn, in mb (Pyykkö, Mol. Phys. 116, 1328, 2018), the last good to 8%. The cores are frozen, so their polarisation is left out. The atoms described are any H, any hydroxyl's O, the nearest metal to any H on metal and, where electrons are trapped, the nearby metal or pair of metals whose spheres gain most s electrons in r²SCAN. Beside an H, those must also match the metals that hold the electrons in our DFT code. If that leaves no O or no metal, the most changed one is added, which is that within 4 Å whose 1s level the defect moves most, up or down. In, Ga and Zn count as bonded to O within 2.65, 2.35 and 2.5 Å, and to H within 2.45, 2.2 and 2.25, and H to O within 1.3.", "film's_making": "The film is modelled by 7 cubic, periodic and stoichiometric cells of 162 atoms, with no surface and no hydrogen of their own. A learned potential cooled each from a melt, at 10 K/ps from 1,900 to 700 K, at no pressure. 3 more of this film's cells were dropped for beginning to crystallise. r²SCAN relaxed the cells to zero pressure, though a cube keeps a shear stress of about 1 GPa, and aged them: it put a vacancy (neutral, and +2) or a proton at each O, or a hydride beside each metal atom, relaxed, undid that and relaxed again, and kept any form that was over 0.04 eV lower with no O–O or metal–metal bond. A wider search can still find lower ones. A sputtered or ALD film isn't made so, and its structure may differ.", "known_errors": "Against PySCF's r²SCAN with all electrons in 11 small molecules, the gradients at In, Ga and Zn were on average 10 to 12% too small with the usual potentials, and 2 to 4% with semicore ones, which free the next s and p shells. With either they were about 4% too small at O, and 3% too large at H. In four cells of amorphous InGaZnO₄, semicore potentials raised In's by 10%, Ga's by 9% and Zn's by 4%. No value here is corrected for that. In five defects' cells with the usual potentials, a cutoff of 600 eV or four k-points moved an element's in r²SCAN by under 1% on average. No larger cell was tried, and no second code has repeated a film.", "lab_check": "Against seven measured couplings of Zn, Ga and O in crystalline oxides and hydroxides, r²SCAN's median miss was 20%, which misses our bar of 15%, LAK's 20% and HSE06's 18%. r²SCAN's were 20 to 26% too small at three Ga, 43% at the one Zn, and up to 17% too large at three O. With semicore potentials, which we tried afterwards, its median miss was 18%. We found none at In or H, or in a film.", "series": "Quadrupole couplings: oxygen vacancies in amorphous In–Ga–Zn oxide (In:Ga:Zn = 2:1:3)", "cell": {"name": "cell 1, site 112", "atoms_with_no_defect": "In24 Ga12 Zn36 O90", "side_Å": 12.56, "film's_density_g/cm³": 6.06}, "charge": "0", "metals_about_the_vacant_site_in_the_perfect_film": "In2GaZn", "atoms_within_4_Å_of_the_defect_or_described_below,_by_their_numbers_in_this_cell,_xyz_in_Å": "the vacant site: 0.00 0.00 0.00; In 9: -1.01 0.82 -1.40; In 3: -0.25 -2.19 -0.24; O 129: -0.89 -1.39 1.70; Ga 34: -1.37 0.40 1.90; O 100: 2.37 -0.99 -1.37; O 95: 0.04 1.26 2.63; Zn 54: 2.90 0.71 -0.56; O 98: -1.23 -1.88 -2.13; O 150: -2.34 1.75 1.07; O 157: 0.39 0.52 -3.08; O 133: -0.28 2.99 -1.37; Zn 44: 1.95 0.77 2.64; O 80: 1.37 -3.12 0.79; O 148: 3.16 1.21 1.21; Zn 68: 0.63 -1.79 3.10; Ga 30: 2.12 -0.04 -2.96; Zn 36: 1.48 2.70 -2.17; O 156: 2.52 -1.16 2.83", "about_this_form": ["In r²SCAN this form's highest filled level lies 0.3 to 0.7 eV under the conduction edge. ", "The film doesn't go back once this defect is undone, so its changes include a lasting rearrangement."], "nuclei": [{"nucleus": "¹⁷O of atom 129", "is": "the most changed O within 4 Å", "neighbours_(and_how_many_O_each_metal_has)": "Ga at 1.86 Å (4 O), Zn at 2.10 Å (4 O), Zn at 2.19 Å (4 O), In at 2.19 Å (5 O)", "from_the_defect_Å": 2.37, "in_the_perfect_film": "Ga at 1.89 Å (5 O), Zn at 2.02 Å (4 O), Zn at 2.06 Å (4 O), In at 2.20 Å (6 O)", "moved_from_there_Å": 0.24, "in_the_perfect_film_in_r²SCAN": {"C_Q_MHz": 1.31, "η": 0.93}, "C_Q_MHz": {"r²SCAN": -1.84, "LAK": -1.73, "HSE06": -2.03}, "η": {"r²SCAN": 0.77, "LAK": 0.64, "HSE06": 0.69}}, {"nucleus": "¹¹⁵In of atom 9", "is": "a metal with a share of the trapped electrons", "neighbours": "O at 2.20, 2.28 and 2.34 Å; nearest metal Ga at 3.21 Å", "from_the_defect_Å": 1.92, "in_the_perfect_film": "O at 2.14, 2.14, 2.20, 2.22 and 2.28 Å; nearest metal Ga at 3.13 Å", "moved_from_there_Å": 0.25, "s_electrons_gained_in_r²SCAN": 0.26, "in_the_perfect_film_in_r²SCAN": {"C_Q_MHz": 223, "η": 0.43}, "C_Q_MHz": {"r²SCAN": -276, "LAK": -285, "HSE06": -296}, "η": {"r²SCAN": 0.57, "LAK": 0.54, "HSE06": 0.54}}], "other_atoms_within_4_Å": {"columns": "the atom (and its neighbours), its distance from the defect in Å, C_Q in MHz in the perfect film in r²SCAN, the same here in r²SCAN, LAK and HSE06, and η here in r²SCAN", "rows": ["In 3 (5 O, was 6 O) 2.22 226 234 230 249 0.85", "Ga 34 (4 O, was 5 O) 2.38 18.6 23.8 23.9 24.7 0.49", "O 100 (InGaZn) 2.91 2.87 -1.97 -1.85 -2.07 0.51", "O 95 (InGaZn) 2.92 4.64 4.57 4.39 4.70 0.15", "Zn 54 (4 O, was 3 O) 3.04 53.8 -28.2 -28.3 -29.7 0.74", "O 98 (In2Ga) 3.10 4.20 4.82 4.60 5.02 0.04", "O 150 (GaZn2) 3.12 -1.99 2.94 2.87 3.10 0.54", "O 157 (In2Ga) 3.15 -5.09 -4.50 -4.36 -4.71 0.91", "O 133 (In2GaZn) 3.30 1.64 1.04 0.97 1.15 0.82", "Zn 44 (4 O) 3.37 18.7 21.2 21.6 21.4 0.64", "O 80 (In2Ga2) 3.50 1.37 1.48 1.42 -1.57 0.97", "O 148 (InZn3) 3.59 2.28 -1.82 -1.76 -1.83 0.23", "Zn 68 (4 O) 3.63 13.4 12.8 13.1 12.9 0.90", "Ga 30 (4 O) 3.64 -5.2 15.7 15.9 16.6 0.83", "Zn 36 (4 O) 3.77 -33.7 -32.8 -33.3 -34.3 0.64", "O 156 (In2Zn2) 3.97 3.04 3.60 3.40 3.79 0.51"]}, "run_times": ["r²SCAN ground state, with core levels and field gradients, in VASP, 2 runs (161 to 162 atoms): 472 to 709 s each on 16 vCPUs (AMD EPYC).", "LAK ground state, with core levels and field gradients, in VASP (161 atoms): 496 s on 16 vCPUs (Intel Xeon).", "HSE06 ground state, with core levels and field gradients, in VASP (161 atoms): 1,885 s on 16 vCPUs (AMD EPYC)."]}